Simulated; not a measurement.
{"formula": "RaPdF4", "space_group": "Cmc2_1", "property": "refractive index and optical absorption", "method": {"name": "r²SCAN by independent particles, moved to HSE06's gap, without excitons, local fields, phonons or spin–orbit coupling", "program": "dft", "known_error": "We have no test on magnets, and in our tests on 54 other crystals with direct gaps over 1.2 eV, it missed the refractive index measured below the gap by 3% on average."}, "notes": ["In a magnet one shift for all transitions is crude, and those within an ion's own shell, which colour many such crystals, are missing.", "Spin–orbit coupling, which is left out, may change the gap and this spectrum.", "The onsets share the error of HSE06's gap. In our one test on a magnet of a 4d or 5d metal HSE06's gap was about 2 eV wider than the measured one, and in 44 magnetic insulators of 3d metals it missed by 0.7 eV on average.", "The remaining notes are on the crystal's structure and ground state.", "Nearly all the compounds of Ra from which the hull is built are copies of like elements' compounds, so a missing competing phase is likelier than usual.", "With spin–orbit coupling a gap in r²SCAN is usually too narrow, so it needn't be nearer the real one than the gap without.", "r²SCAN can choose the wrong magnetic order, or give one to a crystal that really has none."], "caution": "The crystal's structure or ground state is in some doubt; see the notes after the results.", "structure": {"cell": {"a": 4.396, "b": 15.137, "c": 6.11}, "sites": [["Ra", "4a", 0, 0.1488, 0], ["Pd", "4a", 0, 0.4088, 0.0435], ["F", "4a", 0, 0.0862, 0.5461], ["F", "4a", 0, 0.2953, 0.2546], ["F", "4a", 0, 0.3282, 0.7562], ["F", "4a", 0, 0.4705, 0.3626]], "relaxed_in": "r²SCAN", "starting_structure": "a guess, made by putting other elements into another crystal's structure, with its cell estimated from like compounds, by learned potentials and a fit to DFT's volumes"}, "values": {"refractive_index_at_long_wavelengths": 1.73, "electronic_permittivity": 3.0, "refractive_index_at_589_nm": 1.79, "refractive_index_at_589_nm_by_polarisation": {"along a": 1.93, "along b": 1.69, "along c": 1.73}, "birefringence_at_long_wavelengths": 0.178, "birefringence_at_589_nm": 0.237, "abbe_number": 15, "onset_of_direct_absorption_at_1_per_μm_eV": 3.75, "onset_above_band_gap_eV": 0.02, "onset_of_direct_absorption_at_10_per_μm_eV": 4.04, "direct_absorption_at_589_nm_per_μm": 0, "efficiency_of_an_ideal_solar_cell_0.5_μm_thick_by_direct_absorption_percent": 0.4}, "ground_state": {"method": "r²SCAN", "program": "dft", "energy_above_hull_meV_per_atom": 0, "magnetic_order": "antiferromagnetic"}, "notes_on_the_results": {"notes": ["Every transition is moved up by 1.79 eV, which makes the least direct gap 3.74 eV, as in HSE06. That is also its band gap, to within 0.02 eV.", "The transition across r²SCAN's least direct gap is forbidden or nearly so: its Kane energy 2|p|²/m is under 0.01 eV. No transition at that point up to 3.0 eV higher has a mean Kane energy of 1 eV.", "Some polarisation reaches 1 per μm at 3.74 eV, and at 3.90 eV all of them do, a spread of 0.16 eV. By axis, it is first reached at 3.90 eV along a, 3.87 eV along b and 3.74 eV along c.", "Up to 11 eV, the mean ε₂, smoothed by 0.1 eV, has peaks of 6.7 at 4.2 eV, 1.6 at 7.7 eV and 0.85 at 9.9 eV.", "The remaining notes are on the crystal's structure and ground state.", "The crystal's relaxation moved far from the starting structure.", "The ground state's band edges weren't searched for again with spin–orbit coupling, so its gap with that may be too wide.", "Without a U, the gap in r²SCAN of a compound with moments on an open d shell can be several times too narrow."]}, "run_times": {"this_property": ["HSE06 single point with band energies (24 atoms, 12 k-points, bands at 1 k-point, spin-polarised): 33 s on 32 vCPUs (Intel Xeon).", "r²SCAN single point with independent-particle optics, 2 runs (24 atoms, 100 k-points, spin-polarised): 2.1 min (1 k-point for the optics, 77 empty bands) and 51 min (122 empty bands, k·p interpolation between the k-points) on 16 vCPUs (AMD EPYC).", "Together these used 14 vCPU-hours."]}}